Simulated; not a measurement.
{"formula": "Na4U3TiN8", "space_group": "C2", "property": "refractive index and optical absorption", "method": {"name": "r²SCAN by independent particles, moved to HSE06's gap, without excitons, local fields, phonons or spin–orbit coupling", "program": "dft", "known_error": "We have no test on magnets, and in our tests on 54 other crystals with direct gaps over 1.2 eV, it missed the refractive index measured below the gap by 3% on average."}, "notes": ["Spin–orbit coupling, which is left out, splits a partly filled f shell, and may change the gap and this spectrum markedly.", "The onsets share the error of HSE06's gap. We have no test on such magnets, and in our tests on four magnetic dioxides of actinides HSE06 missed the measured gap by 0.3 eV on average.", "The remaining notes are on the crystal's structure and ground state.", "A partly filled 5f shell has several states in r²SCAN, and a calculation can end in one that is up to 0.1 eV per atom above the lowest, with another gap and another ranking of the magnetic orders. An order of the 5f electrons can distort a crystal far more here than it really does: in our tests it strained a cubic one by 3.5%. In our tests against measurement, r²SCAN bound U₂N₃ too strongly, by 0.12 to 0.15 eV per atom, though it had UN's formation energy right.", "The ground state's moments on uranium are the spins alone, without the orbital moments that spin–orbit coupling brings. The real moments on uranium, and their order, may be quite different, or they may vanish.", "r²SCAN puts the filled 5f levels of uranium too high and the empty ones too low, so the real gap may be much wider than r²SCAN's.", "The ground state's two gaps alone don't show whether spin–orbit coupling has inverted the bands.", "With spin–orbit coupling a gap in r²SCAN is usually too narrow, unless the bands are inverted, so it needn't be nearer the real one than the gap without.", "r²SCAN can choose the wrong magnetic order, or give one to a crystal that really has none."], "caution": "Some of these results are doubtful; see the notes after them.", "values": {"refractive_index_at_long_wavelengths": 2.53, "electronic_permittivity": 6.42, "refractive_index_at_589_nm": 2.81, "refractive_index_at_589_nm_by_polarisation": {"perpendicular to the ab plane": 2.27, "along b": 2.93, "along a": 3.17}, "birefringence_at_long_wavelengths": 0.599, "birefringence_at_589_nm": 0.897, "abbe_number": null, "onset_of_direct_absorption_at_1_per_μm_eV": 2.42, "onset_above_band_gap_eV": 0.03, "onset_of_direct_absorption_at_10_per_μm_eV": 2.42, "direct_absorption_at_589_nm_per_μm": 0, "efficiency_of_an_ideal_solar_cell_0.5_μm_thick_by_direct_absorption_percent": 13.4}, "structure": {"cell": {"a": 11.772, "b": 6.797, "c": 6.86, "beta": 125.05}, "sites": [["Na", "2a", 0, 0, 0], ["Na", "2a", 0, 0.498, 0], ["Na", "4c", 0.247, 0.2543, 0.9964], ["U", "2b", 0, 0.0052, 0.5], ["U", "4c", 0.2481, 0.2522, 0.4969], ["Ti", "2b", 0, 0.5231, 0.5], ["N", "4c", 0.0159, 0.7439, 0.318], ["N", "4c", 0.0203, 0.24, 0.3097], ["N", "4c", 0.2211, 0.5034, 0.6805], ["N", "4c", 0.2266, 0.0044, 0.6907]], "relaxed_in": "r²SCAN", "starting_structure": "a calculated one from the Alexandria database"}, "ground_state": {"method": "r²SCAN", "program": "dft", "energy_above_hull_meV_per_atom": 32, "magnetic_order": "antiferromagnetic", "kind_of_order_is_decided_in_this_method": false}, "notes_on_the_results": {"notes": ["Every transition is moved up by 1.89 eV, which makes the least direct gap 2.42 eV, as in HSE06. The band gap in HSE06 is 2.39 eV, and without phonons nothing is absorbed between the two. The calculated cell, of 32 atoms, is nearly 8 copies of a smaller one, whose bands it folds together, so the least direct gap here may be an indirect gap of that smaller cell.", "The transition across r²SCAN's least direct gap is weak: its Kane energy 2|p|²/m is 0.05 eV, as a mean over polarisations. No transition at that point up to 3.0 eV higher has a mean Kane energy of 1 eV. But absorption is strong just above that gap, so the transition across the least direct gap doesn't describe the edge.", "Up to 9 eV, the mean ε₂, smoothed by 0.1 eV, has peaks of 4.7 at 2.5 eV, 0.99 at 3.0 eV, 7.3 at 5.4 eV and 6.7 at 7.3 eV.", "The mean index doesn't rise from 656 nm to 486, where it is 2.72 and 2.21, so it has no Abbe number.", "Sunlight (AM1.5G) offers 7.7 mA/cm² above the band gap of 2.39 eV, of which a film 500 nm thick on a mirror, with no reflection at its front, absorbs 7.0. With only the radiative loss of a perfect absorber with that gap, a film's efficiency would be 13.4%. That is as uncertain as the absorption near the edge.", "The shift exceeds the gap that it corrects, so the strength of the absorption near the edge is uncertain. Where that absorption is strong, the index is uncertain too, even at long wavelengths. In a magnet one shift for all transitions is crude, and those within an ion's own shell, which colour many such crystals, are missing. With uranium, spin–orbit coupling could lower the edge by anything from almost nothing to about 1.2 eV, and no value from this spectrum is corrected for that. If p, d or f levels of uranium form a band edge, spin–orbit coupling mixes them, which can brighten a weak or forbidden transition, though not one that parity forbids. r²SCAN misplaces the f levels of uranium, so the transitions from or to them are unreliable.", "The remaining notes are on the crystal's structure and ground state.", "The crystal's relaxation began in space group R-3m with 16 atoms in the primitive cell, and didn't keep that symmetry.", "Against the structure on which the magnetic orders were first compared, the lowest one's relaxation shifts atoms by up to 0.15 Å."]}, "run_times": {"this_property": ["HSE06 single point with band energies, 2 runs (32 atoms, 18 k-points, bands at 5 k-points, spin-polarised): 7.4 to 14 min each on 16 vCPUs.", "PBEsol+U single point, 2 runs (32 atoms, 9 k-points, spin-polarised): 76 to 88 s each on 4 vCPUs (Intel Xeon).", "PBEsol+U search for the lowest filling of the orbitals (32 atoms, 9 k-points, spin-polarised, light settings): 2.8 min on 4 vCPUs (Intel Xeon).", "r²SCAN single point with independent-particle optics, 2 runs (32 atoms, 512 k-points, spin-polarised): 14 min (1 k-point for the optics, 123 empty bands) and 63 min (178 empty bands, k·p interpolation between the k-points) on 16 vCPUs.", "Together these used 26 vCPU-hours."]}}